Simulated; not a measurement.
{"formula": "Sc3Zr2In", "space_group": "Pmc2_1", "property": "relaxed structure and formation energy", "method": {"name": "r²SCAN", "program": "dft", "known_error": "On alloys and other crystals with few anions or none in our tests, it missed measured formation enthalpies by 0.05 eV per atom and volumes by 1.5% on average. Its competing phases and elements may have used any of our builds. Put on one zero, their energies agreed within 0.13 meV per atom in nine of ten, but about one magnetic run in fifty ended in another state."}, "notes": ["A learned potential took the relaxation's first steps, and DFT finished it. No distortion of lower symmetry was looked for, except any that an order of spins or orbitals brings, so the crystal may be unstable against one.", "The hull is built from a list of measured and predicted phases of these elements, in the same method. Most of those were relaxed by a learned potential and then loosely by DFT, which in a few left the potential's cell as it was.", "In our tests the cohesive energies of 22 transition metals missed by 0.4 eV per atom on average, and a compound carries its elements' errors in proportion.", "The states at the Fermi level are averaged over about 0.1 eV.", "A label such as Sc1 counts that element's sites, in the structure's order.", "The formation energy is relative to hcp Sc (ferromagnetic in r²SCAN, unlike the real metal; the moments lower that metal by about 40 meV per Sc atom), ω-Zr (lower in r²SCAN than its usual form) and tetragonal In.", "Our list of phases has no other structure of this formula, so none was compared."], "caution": "Some of these results are doubtful; see the notes after them.", "values": {"formation_energy_eV_per_atom": -0.152, "energy_above_hull_meV_per_atom": 106, "cohesive_energy_eV_per_atom": 4.46, "band_gap_eV": 0.0, "states_at_fermi_level_per_eV_per_atom": 0.68, "unenhanced_sommerfeld_coefficient_mJ_per_K2_per_mol_of_atoms": 1.6, "density_g_per_cm3": 5.09, "volume_Å3_per_atom": 23.49, "magnetic_order": "antiferromagnetic", "kind_of_order_is_decided_in_this_method": false, "net_moment_μB_per_formula_unit": 0.0, "dimensions_of_bonding": 3, "is_polar": true, "nearest_neighbours_Å": {"Sc–In": 3.08, "Sc–Zr": 3.09, "Zr–Zr": 3.14}, "neighbours": {"Sc1": "4 In (2 at 3.08 and 2 at 3.14 Å), 5 Sc (4 at 3.11 to 3.27 and 1 at 3.74 Å) and 3 Zr (2 at 3.26 and 1 at 3.36 Å) [anticuboctahedron]", "Sc2": "2 In at 3.08 Å, 5 Zr at 3.10 to 3.36 Å and 5 Sc (4 at 3.11 to 3.20 and 1 at 3.74 Å) [anticuboctahedron]", "Sc3": "7 Zr at 3.09 to 3.52 Å, 4 Sc (2 at 3.13 and 2 at 3.35 Å) and 1 In at 3.20 Å [anticuboctahedron]", "Zr1": "8 Sc at 3.09 to 3.36 Å and 4 Zr (2 at 3.14 and 2 at 3.30 Å) [anticuboctahedron]", "Zr2": "2 Zr at 3.14 Å, 3 In (1 at 3.20, 1 at 3.22 and 1 at 3.45 Å) and 7 Sc at 3.20 to 3.52 Å [anticuboctahedron]", "In": "7 Sc (4 at 3.08, 2 at 3.14 and 1 at 3.20 Å), 3 Zr (1 at 3.20, 1 at 3.22 and 1 at 3.45 Å) and 2 In at 3.37 Å [anticuboctahedron]"}, "lowest_mixture_of_other_formulas": [{"formula": "Sc3In", "space_group": "P6_3/mmc", "share_of_atoms": 0.5, "formation_energy_eV_per_atom": -0.382, "structure_is_from": "the Materials Project"}, {"formula": "ScZr8", "space_group": "P6/mmm", "share_of_atoms": 0.375, "formation_energy_eV_per_atom": -0.02, "structure_is_by_analogy": true}, {"formula": "Sc2In", "space_group": "P6_3/mmc", "share_of_atoms": 0.125, "formation_energy_eV_per_atom": -0.477, "structure_is_from": "the Materials Project"}], "energy_above_that_mixture_meV_per_atom": 106}, "structure": {"cell": {"a": 4.98, "b": 9.625, "c": 5.879}, "sites": [["Sc", "2a", 0, 0.074, 0], ["Sc", "2a", 0, 0.2562, 0.4375], ["Sc", "2b", 0.5, 0.4168, 0.2521], ["Zr", "2a", 0, 0.4217, 0.9417], ["Zr", "2b", 0.5, 0.2477, 0.783], ["In", "2b", 0.5, 0.086, 0.3072]], "relaxed_in": "r²SCAN", "before_relaxation": {"source": "a calculated one from the Alexandria database", "space_group": "Pmc2_1", "cell": {"a": 4.999, "b": 9.623, "c": 5.845}, "sites": [["Sc", "2a", 0, 0.0782, 0], ["Sc", "2a", 0, 0.2557, 0.4478], ["Sc", "2b", 0.5, 0.4162, 0.26], ["Zr", "2a", 0, 0.4212, 0.9483], ["Zr", "2b", 0.5, 0.2505, 0.7895], ["In", "2b", 0.5, 0.0843, 0.3113]]}}, "notes_on_the_results": {"notes": ["The magnetic order is undecided, since the lowest states are too close to rank with confidence. DFT often gives a metal weak moments that the real one lacks, so this one's may not be real."]}, "run_times": {"relaxation_and_ground_state": ["The learned potential PET-MAD, first guess at the structure, which DFT may not use (12 atoms): 10 s on 4 vCPUs (AMD EPYC).", "r²SCAN single point, 2 runs (12 atoms): 17 s (150 k-points, light settings) and 26 s (36 k-points, spin-polarised) on 4 vCPUs (AMD EPYC).", "r²SCAN single point, 18 runs (spin-polarised): from 21 s (12 atoms, 168 k-points, light settings) to 2.5 min (24 atoms, 90 k-points, light settings) on 16 vCPUs, summing to 20 min.", "r²SCAN relaxation (12 atoms, 144 k-points, spin-polarised, 7 steps): 99 s on 16 vCPUs (AMD EPYC).", "r²SCAN single point with band energies (24 atoms, 168 k-points, bands at 138 k-points, spin-polarised): 3.2 min on 16 vCPUs (AMD EPYC).", "Together these used 6.8 vCPU-hours."]}}